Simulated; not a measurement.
{"material": "amorphous B₀.₉Ti₀.₁O₁.₅₅ on GaAs", "family": "amorphous insulators on silicon, germanium and other cubic channels", "design": {"channel": "GaAs", "host": "B", "guest": "Ti", "share": 0.1, "nitrogen": 0}, "what": "one periodic stack of amorphous B₀.₉Ti₀.₁O₁.₅₅ and GaAs(001), with two interfaces", "formula": "Ga48Ti6As40B56O108", "method": "A stack is periodic, with two abrupt interfaces on GaAs(001), and has no native oxide, interlayer, hydrogen or fixed charge. Both of the channel's faces end in Ga. The insulator has just enough extra anions to take the electrons of the faces' cut bonds. The insulator was melted and quenched between the faces by the learned potential PET-MAD, with every mass set to 25 u, under restraints that keep the channel whole, its back bonds free of anions, the anions apart and the film unpolarised. Then r²SCAN relaxed it for up to about eight steps at one k-point, with the channel's inner planes held, and lined up the two sides by the potentials at their atoms. The insulator's edges are medians over 6 cells of the glass alone, which PET-MAD quenched and r²SCAN relaxed. They are from PBE0 with 1/ε∞ of exact exchange, in one snapshot of PET-MAD's zero-point and 300 K vibrations. The channel's edges are HSE06's at r²SCAN's lattice, with the valence edge raised as spin–orbit coupling raises r²SCAN's. The code is our DFT code, but for the channel's lattice and spin–orbit shift and the glass's ε∞, which are VASP's.", "check_against_measurements": {"summary": "This method failed its check, against internal photoemission from one group on 12 channels and photoemission from seven groups on silicon. Between channels, a change in the insulator's conduction edge over the channel's valence edge was 0.68 eV off (root mean square), where 0.5 was allowed and predicting no change gives 0.70. A change of insulator was 0.69 eV off for electrons, against 0.64, and 0.87 for holes, against 0.92. Without silica, both were about twice as far off as predicting no change. Against internal photoemission, the conduction edges of insulators other than silica lay 0.5 eV too low on silicon, on average, and 0.5 eV too high on germanium. Barriers for holes were 0.7 eV too high on average, and Al₂O₃'s and HfO₂'s on silicon 0.9 to 2.3 eV too high. Nine of the alloy channels weren't compared, SiGe among them. The channel's gap, which the barrier for electrons subtracts, is unchecked, as are the density, the permittivity and the bonds.", "properties": {}}, "caveats": ["The potential feels no long-range field, and it sets where the ions near the interface end up, and so the interface's dipole. Melting eight pairs again in r²SCAN moved their mean barriers by up to 0.7 eV, and the standard errors leave that out.", "A stack has a gap if r²SCAN gives it over 0.3 eV at its one k-point. The others are averaged in, and the mean is unsound if they are the majority.", "By our own rule, a cell is partly crystallised if its cations' strongest Bragg peak is over half a perfect crystal's. Glassy ones have 0.15 to 0.4 of it, and some lie between.", "The hybrid's gaps of these glasses can miss those of real films by about 2 eV either way. Silica's is 9.9 eV against a measured 8.9 (Afanas'ev and Stesmans, 2000)."], "this_stack": {"electron_barrier_ev": 2.824, "hole_barrier_ev": 4.619, "r2scan_gap_at_one_k_point_ev": 1.293}, "mean_of_all_stacks": {"electron_barrier_ev": 2.68, "hole_barrier_ev": 4.761, "percent_with_a_gap": 90.0}, "partly_crystallised": false, "strongest_bragg_peak_of_the_cations": 0.111, "mean_atom_of_the_channel_faces": {"bonds_to_insulator_anions": 2.062, "bonds_to_insulator_cations": 0.062, "bonds_along_the_face": 0.0, "share_with_under_four_bonds": 0.0}, "largest_force_left_ev_angstrom": 0.187, "quench_ps": 13.8, "structure_from_learned_potential": {"lattice_angstrom": [[11.336, 0.0, 0.0], [0.0, 11.336, 0.0], [0.0, 0.0, 35.936]], "sites_fractional": [["Ga", 0.0173, 0.0258, 0.3913], ["Ga", 0.2566, 0.2458, 0.3846], ["Ga", 0.0324, 0.5267, 0.3949], ["Ga", 0.2623, 0.7573, 0.3909], ["Ga", 0.4736, 0.9573, 0.3981], ["Ga", 0.7505, 0.2681, 0.3909], ["Ga", 0.4898, 0.4762, 0.3915], ["Ga", 0.7676, 0.763, 0.4039], ["As", 0.126, 0.3807, 0.3534], ["As", 0.3853, 0.1111, 0.3534], ["As", 0.1227, 0.8763, 0.3549], ["As", 0.3819, 0.6221, 0.3546], ["As", 0.6226, 0.3755, 0.3501], ["As", 0.8735, 0.1325, 0.3543], ["As", 0.6334, 0.8724, 0.3596], ["As", 0.8819, 0.6335, 0.3594], ["Ga", 0.9984, 0.2528, 0.3147], ["Ga", 0.2498, 0.9987, 0.315], ["Ga", 0.9985, 0.7517, 0.3159], ["Ga", 0.2541, 0.5026, 0.3146], ["Ga", 0.498, 0.2455, 0.3139], ["Ga", 0.7485, 0.9997, 0.3171], ["Ga", 0.5096, 0.7517, 0.317], ["Ga", 0.7562, 0.5064, 0.3164], ["As", 0.125, 0.125, 0.276], ["As", 0.375, 0.375, 0.276], ["As", 0.125, 0.625, 0.276], ["As", 0.375, 0.875, 0.276], ["As", 0.625, 0.125, 0.276], ["As", 0.875, 0.375, 0.276], ["As", 0.625, 0.625, 0.276], ["As", 0.875, 0.875, 0.276], ["Ga", 0.0, 0.0, 0.2366], ["Ga", 0.25, 0.25, 0.2366], ["Ga", 0.0, 0.5, 0.2366], ["Ga", 0.25, 0.75, 0.2366], ["Ga", 0.5, 0.0, 0.2366], ["Ga", 0.75, 0.25, 0.2366], ["Ga", 0.5, 0.5, 0.2366], ["Ga", 0.75, 0.75, 0.2366], ["As", 0.125, 0.375, 0.1972], ["As", 0.375, 0.125, 0.1972], ["As", 0.125, 0.875, 0.1972], ["As", 0.375, 0.625, 0.1972], ["As", 0.625, 0.375, 0.1972], ["As", 0.875, 0.125, 0.1972], ["As", 0.625, 0.875, 0.1972], ["As", 0.875, 0.625, 0.1972], ["Ga", 0.0, 0.25, 0.1577], ["Ga", 0.25, 0.0, 0.1577], ["Ga", 0.0, 0.75, 0.1577], ["Ga", 0.25, 0.5, 0.1577], ["Ga", 0.5, 0.25, 0.1577], ["Ga", 0.75, 0.0, 0.1577], ["Ga", 0.5, 0.75, 0.1577], ["Ga", 0.75, 0.5, 0.1577], ["As", 0.125, 0.125, 0.1183], ["As", 0.375, 0.375, 0.1183], ["As", 0.125, 0.625, 0.1183], ["As", 0.375, 0.875, 0.1183], ["As", 0.625, 0.125, 0.1183], ["As", 0.875, 0.375, 0.1183], ["As", 0.625, 0.625, 0.1183], ["As", 0.875, 0.875, 0.1183], ["Ga", 0.9987, 0.0006, 0.0782], ["Ga", 0.2494, 0.2481, 0.0789], ["Ga", 0.9992, 0.4994, 0.0767], ["Ga", 0.2434, 0.7536, 0.079], ["Ga", 0.4934, 0.0081, 0.0789], ["Ga", 0.7485, 0.2533, 0.0772], ["Ga", 0.5039, 0.4962, 0.0807], ["Ga", 0.7551, 0.7472, 0.08], ["As", 0.1251, 0.3695, 0.0396], ["As", 0.3691, 0.1268, 0.0377], ["As", 0.1193, 0.875, 0.0369], ["As", 0.3706, 0.6181, 0.0454], ["As", 0.6197, 0.3791, 0.0373], ["As", 0.8782, 0.1299, 0.0386], ["As", 0.6324, 0.8829, 0.0445], ["As", 0.8672, 0.626, 0.0355], ["Ga", 0.0242, 0.2314, 0.9973], ["Ga", 0.2239, 0.0223, 0.998], ["Ga", 0.971, 0.774, 0.9975], ["Ga", 0.2713, 0.4765, 0.0036], ["Ga", 0.4739, 0.2719, 0.9981], ["Ga", 0.769, 0.9853, 0.0033], ["Ga", 0.5106, 0.7398, 0.0161], ["Ga", 0.7119, 0.5289, 0.9967], ["B", 0.3953, 0.7503, 0.8094], ["B", 0.4435, 0.3752, 0.7824], ["O", 0.6502, 0.7924, 0.914], ["B", 0.5102, 0.8807, 0.5763], ["B", 0.2987, 0.7643, 0.688], ["B", 0.2049, 0.1257, 0.4428], ["O", 0.9816, 0.2874, 0.7014], ["B", 0.5126, 0.5874, 0.7765], ["O", 0.1589, 0.5515, 0.9204], ["B", 0.2057, 0.137, 0.6142], ["B", 0.9132, 0.6102, 0.5518], ["B", 0.377, 0.6797, 0.482], ["Ti", 0.8297, 0.3544, 0.9322], ["O", 0.2927, 0.212, 0.4392], ["O", 0.5473, 0.6323, 0.8922], ["O", 0.0647, 0.1492, 0.7421], ["Ti", 0.0275, 0.0123, 0.8682], ["O", 0.4529, 0.3052, 0.4714], ["B", 0.7006, 0.0324, 0.7792], ["O", 0.879, 0.7221, 0.5611], ["O", 0.6176, 0.1089, 0.7661], ["O", 0.5922, 0.6425, 0.9796], ["B", 0.792, 0.7768, 0.5411], ["B", 0.8654, 0.4586, 0.855], ["B", 0.5169, 0.1482, 0.7835], ["O", 0.5618, 0.4879, 0.4382], ["B", 0.0632, 0.4463, 0.8287], ["O", 0.1232, 0.3972, 0.8003], ["B", 0.1686, 0.0224, 0.5545], ["B", 0.2284, 0.5701, 0.4429], ["O", 0.7725, 0.6344, 0.7965], ["O", 0.1172, 0.1859, 0.6364], ["B", 0.3609, 0.2928, 0.6186], ["O", 0.8601, 0.8123, 0.4419], ["O", 0.0638, 0.9907, 0.5394], ["B", 0.126, 0.6111, 0.9515], ["B", 0.8375, 0.0076, 0.7248], ["B", 0.7189, 0.6522, 0.7629], ["B", 0.4254, 0.9647, 0.8177], ["O", 0.702, 0.5309, 0.4804], ["O", 0.3774, 0.3858, 0.9797], ["O", 0.6635, 0.2594, 0.4345], ["O", 0.5845, 0.0737, 0.4997], ["O", 0.2099, 0.463, 0.4576], ["O", 0.9468, 0.0293, 0.912], ["O", 0.7761, 0.9752, 0.7559], ["B", 0.2027, 0.3946, 0.5818], ["O", 0.7195, 0.2358, 0.9337], ["Ti", 0.2873, 0.8501, 0.8738], ["B", 0.7263, 0.466, 0.6711], ["B", 0.7591, 0.5979, 0.5081], ["B", 0.1601, 0.1392, 0.8165], ["O", 0.1995, 0.4688, 0.5521], ["O", 0.4238, 0.6448, 0.7946], ["Ti", 0.8218, 0.9374, 0.922], ["B", 0.0974, 0.0447, 0.7578], ["O", 0.3691, 0.79, 0.918], ["O", 0.3836, 0.3584, 0.4087], ["O", 0.4572, 0.4992, 0.6647], ["B", 0.9917, 0.2391, 0.4833], ["B", 0.9729, 0.7112, 0.9131], ["B", 0.0603, 0.2821, 0.6225], ["O", 0.4662, 0.3109, 0.6358], ["O", 0.8969, 0.2829, 0.4626], ["B", 0.4205, 0.6118, 0.6626], ["B", 0.2905, 0.0284, 0.4966], ["O", 0.8516, 0.3868, 0.4063], ["O", 0.1255, 0.4818, 0.86], ["O", 0.1346, 0.8924, 0.8759], ["O", 0.3111, 0.7462, 0.8375], ["O", 0.702, 0.0105, 0.8169], ["O", 0.1108, 0.1391, 0.8513], ["O", 0.9484, 0.3146, 0.9614], ["B", 0.0943, 0.512, 0.5388], ["B", 0.9094, 0.9146, 0.4544], ["B", 0.0983, 0.4281, 0.474], ["O", 0.6621, 0.2655, 0.5124], ["Ti", 0.6132, 0.3439, 0.4708], ["O", 0.6624, 0.6662, 0.4272], ["B", 0.3985, 0.7951, 0.6306], ["O", 0.6908, 0.7227, 0.8506], ["B", 0.9213, 0.3412, 0.6731], ["B", 0.2302, 0.3411, 0.7985], ["B", 0.6414, 0.5747, 0.4485], ["O", 0.4872, 0.2635, 0.7801], ["O", 0.7347, 0.7147, 0.513], ["O", 0.5557, 0.1651, 0.9693], ["O", 0.1773, 0.5985, 0.9842], ["O", 0.1369, 0.0432, 0.7939], ["O", 0.121, 0.1231, 0.9782], ["O", 0.3192, 0.8322, 0.6569], ["O", 0.7169, 0.0378, 0.9559], ["B", 0.1181, 0.8537, 0.7155], ["O", 0.3178, 0.18, 0.6159], ["O", 0.0636, 0.5063, 0.5026], ["B", 0.3581, 0.8553, 0.9515], ["O", 0.881, 0.3853, 0.8845], ["O", 0.8392, 0.5414, 0.5298], ["B", 0.4514, 0.7492, 0.521], ["O", 0.2298, 0.8088, 0.7157], ["O", 0.3971, 0.0094, 0.4815], ["O", 0.1382, 0.1275, 0.4109], ["O", 0.1968, 0.0527, 0.472], ["O", 0.8679, 0.1228, 0.719], ["O", 0.8501, 0.7332, 0.6743], ["O", 0.8623, 0.8778, 0.9767], ["B", 0.5215, 0.4072, 0.6507], ["O", 0.4943, 0.6716, 0.4932], ["O", 0.3287, 0.6328, 0.4514], ["O", 0.0359, 0.8025, 0.6928], ["O", 0.7654, 0.486, 0.9516], ["O", 0.0935, 0.304, 0.4837], ["B", 0.5105, 0.0389, 0.472], ["O", 0.0305, 0.6959, 0.9489], ["O", 0.0036, 0.6342, 0.8855], ["O", 0.9036, 0.9875, 0.8368], ["O", 0.5206, 0.4669, 0.7762], ["O", 0.5494, 0.0267, 0.4368], ["O", 0.7649, 0.8896, 0.5492], ["O", 0.4524, 0.8216, 0.9736], ["O", 0.7071, 0.5817, 0.6795], ["O", 0.9617, 0.332, 0.6374], ["O", 0.943, 0.9246, 0.4913], ["O", 0.1748, 0.0462, 0.5915], ["O", 0.7243, 0.0938, 0.5463], ["O", 0.4427, 0.8584, 0.7994], ["B", 0.7839, 0.9893, 0.8437], ["O", 0.9777, 0.1342, 0.5002], ["O", 0.2713, 0.0242, 0.5337], ["O", 0.02, 0.5701, 0.5628], ["B", 0.3808, 0.2982, 0.4423], ["O", 0.641, 0.3988, 0.6546], ["O", 0.429, 0.8727, 0.6037], ["O", 0.8939, 0.7948, 0.9081], ["O", 0.8657, 0.9255, 0.6989], ["O", 0.3314, 0.7522, 0.5101], ["O", 0.2754, 0.9337, 0.9574], ["O", 0.3553, 0.8627, 0.4137], ["Ti", 0.5305, 0.7129, 0.9361], ["B", 0.9967, 0.018, 0.509], ["O", 0.5994, 0.6503, 0.7591], ["O", 0.7441, 0.9746, 0.8794], ["O", 0.3522, 0.6563, 0.6913], ["O", 0.592, 0.9674, 0.5775], ["O", 0.3056, 0.386, 0.6016], ["B", 0.6601, 0.151, 0.9524], ["O", 0.4462, 0.6834, 0.6325], ["O", 0.9442, 0.4605, 0.8262], ["B", 0.9171, 0.8218, 0.6897], ["O", 0.3754, 0.9631, 0.8531], ["B", 0.6932, 0.9811, 0.557], ["O", 0.3279, 0.4028, 0.7886], ["B", 0.9716, 0.1844, 0.72], ["B", 0.095, 0.5538, 0.8879], ["B", 0.914, 0.3711, 0.4376], ["O", 0.8309, 0.4154, 0.6812], ["B", 0.6578, 0.1465, 0.5192], ["O", 0.1611, 0.6235, 0.4151], ["B", 0.7811, 0.6626, 0.6956], ["O", 0.9304, 0.0081, 0.432], ["O", 0.0865, 0.9409, 0.7395], ["B", 0.6349, 0.7136, 0.8834], ["O", 0.7695, 0.5329, 0.8547], ["O", 0.0063, 0.4507, 0.4417], ["B", 0.7447, 0.6279, 0.8329], ["O", 0.1024, 0.3329, 0.5901], ["O", 0.7902, 0.6756, 0.7335], ["O", 0.2368, 0.2232, 0.8049], ["O", 0.5137, 0.802, 0.547], ["O", 0.4477, 0.0719, 0.8033]]}, "structure_after_r2scan": {"lattice_angstrom": [[11.336, 0.0, 0.0], [0.0, 11.336, 0.0], [0.0, 0.0, 35.936]], "sites_fractional": [["Ga", 0.0179, 0.013, 0.3915], ["Ga", 0.2525, 0.2534, 0.3823], ["Ga", 0.027, 0.5301, 0.3946], ["Ga", 0.2599, 0.7542, 0.3892], ["Ga", 0.4618, 0.9565, 0.3983], ["Ga", 0.7468, 0.267, 0.3903], ["Ga", 0.4998, 0.482, 0.3949], ["Ga", 0.7443, 0.7625, 0.4021], ["As", 0.1193, 0.3844, 0.3529], ["As", 0.3816, 0.1144, 0.3542], ["As", 0.1241, 0.8737, 0.353], ["As", 0.3843, 0.6197, 0.3552], ["As", 0.6217, 0.3785, 0.3502], ["As", 0.8724, 0.1266, 0.3565], ["As", 0.6224, 0.877, 0.3585], ["As", 0.8772, 0.639, 0.3599], ["Ga", 0.9952, 0.2492, 0.3154], ["Ga", 0.2505, 0.9999, 0.3146], ["Ga", 0.9973, 0.75, 0.3154], ["Ga", 0.2544, 0.503, 0.3149], ["Ga", 0.4982, 0.2465, 0.3143], ["Ga", 0.7474, 0.9998, 0.3169], ["Ga", 0.5054, 0.7505, 0.3164], ["Ga", 0.7566, 0.5073, 0.3167], ["As", 0.125, 0.125, 0.276], ["As", 0.375, 0.375, 0.276], ["As", 0.125, 0.625, 0.276], ["As", 0.375, 0.875, 0.276], ["As", 0.625, 0.125, 0.276], ["As", 0.875, 0.375, 0.276], ["As", 0.625, 0.625, 0.276], ["As", 0.875, 0.875, 0.276], ["Ga", 0.0, 0.0, 0.2366], ["Ga", 0.25, 0.25, 0.2366], ["Ga", 0.0, 0.5, 0.2366], ["Ga", 0.25, 0.75, 0.2366], ["Ga", 0.5, 0.0, 0.2366], ["Ga", 0.75, 0.25, 0.2366], ["Ga", 0.5, 0.5, 0.2366], ["Ga", 0.75, 0.75, 0.2366], ["As", 0.125, 0.375, 0.1972], ["As", 0.375, 0.125, 0.1972], ["As", 0.125, 0.875, 0.1972], ["As", 0.375, 0.625, 0.1972], ["As", 0.625, 0.375, 0.1972], ["As", 0.875, 0.125, 0.1972], ["As", 0.625, 0.875, 0.1972], ["As", 0.875, 0.625, 0.1972], ["Ga", 0.0, 0.25, 0.1577], ["Ga", 0.25, 0.0, 0.1577], ["Ga", 0.0, 0.75, 0.1577], ["Ga", 0.25, 0.5, 0.1577], ["Ga", 0.5, 0.25, 0.1577], ["Ga", 0.75, 0.0, 0.1577], ["Ga", 0.5, 0.75, 0.1577], ["Ga", 0.75, 0.5, 0.1577], ["As", 0.125, 0.125, 0.1183], ["As", 0.375, 0.375, 0.1183], ["As", 0.125, 0.625, 0.1183], ["As", 0.375, 0.875, 0.1183], ["As", 0.625, 0.125, 0.1183], ["As", 0.875, 0.375, 0.1183], ["As", 0.625, 0.625, 0.1183], ["As", 0.875, 0.875, 0.1183], ["Ga", 0.0009, 0.9981, 0.078], ["Ga", 0.2506, 0.247, 0.0788], ["Ga", 0.0007, 0.4982, 0.0769], ["Ga", 0.245, 0.7519, 0.0788], ["Ga", 0.495, 0.0066, 0.079], ["Ga", 0.7501, 0.2515, 0.0774], ["Ga", 0.5053, 0.4946, 0.0806], ["Ga", 0.7558, 0.7463, 0.0798], ["As", 0.1269, 0.3692, 0.0395], ["As", 0.3707, 0.1241, 0.0377], ["As", 0.1227, 0.8724, 0.0359], ["As", 0.3708, 0.6148, 0.045], ["As", 0.6216, 0.3761, 0.0372], ["As", 0.8796, 0.127, 0.0385], ["As", 0.6325, 0.8811, 0.0438], ["As", 0.8694, 0.6233, 0.0354], ["Ga", 0.0272, 0.2278, 0.9981], ["Ga", 0.2273, 0.0201, 0.9973], ["Ga", 0.975, 0.7686, 0.9974], ["Ga", 0.2757, 0.4722, 0.0029], ["Ga", 0.477, 0.2673, 0.9982], ["Ga", 0.7723, 0.9802, 0.0035], ["Ga", 0.5101, 0.7374, 0.0162], ["Ga", 0.7155, 0.5248, 0.9971], ["B", 0.3888, 0.7208, 0.8047], ["B", 0.4317, 0.3487, 0.7742], ["O", 0.6597, 0.7821, 0.9137], ["B", 0.476, 0.8784, 0.5787], ["B", 0.2892, 0.7607, 0.6943], ["B", 0.1979, 0.1306, 0.441], ["O", 0.978, 0.2716, 0.7077], ["B", 0.5047, 0.5588, 0.7721], ["O", 0.1643, 0.5471, 0.9182], ["B", 0.1618, 0.1772, 0.6065], ["B", 0.9287, 0.6735, 0.5445], ["B", 0.3653, 0.6819, 0.4789], ["Ti", 0.831, 0.3489, 0.9333], ["O", 0.272, 0.229, 0.4361], ["O", 0.5479, 0.6273, 0.8931], ["O", 0.0499, 0.1323, 0.7499], ["Ti", 0.0356, 0.9941, 0.8694], ["O", 0.4266, 0.315, 0.4724], ["B", 0.7153, 0.0353, 0.7807], ["O", 0.8813, 0.7699, 0.5617], ["O", 0.6322, 0.1083, 0.7655], ["O", 0.5958, 0.6404, 0.9799], ["B", 0.7769, 0.8148, 0.5489], ["B", 0.8684, 0.4458, 0.8563], ["B", 0.5168, 0.127, 0.7752], ["O", 0.575, 0.4754, 0.4436], ["B", 0.0635, 0.43, 0.8288], ["O", 0.1191, 0.37, 0.8016], ["B", 0.1345, 0.0382, 0.5507], ["B", 0.2282, 0.5643, 0.4405], ["O", 0.7651, 0.6081, 0.7966], ["O", 0.0839, 0.2295, 0.6312], ["B", 0.3289, 0.3142, 0.6178], ["O", 0.8047, 0.8239, 0.4446], ["O", 0.0427, 0.982, 0.5337], ["B", 0.1309, 0.6058, 0.9497], ["B", 0.844, 0.9835, 0.7243], ["B", 0.7152, 0.6193, 0.7624], ["B", 0.4194, 0.9364, 0.8059], ["O", 0.7042, 0.5901, 0.4794], ["O", 0.3813, 0.3807, 0.9791], ["O", 0.6499, 0.2463, 0.4309], ["O", 0.5639, 0.1345, 0.4921], ["O", 0.2036, 0.4574, 0.4549], ["O", 0.9565, 0.0178, 0.9125], ["O", 0.7993, 0.983, 0.7596], ["B", 0.1822, 0.4445, 0.5879], ["O", 0.7217, 0.23, 0.9339], ["Ti", 0.2975, 0.8384, 0.8691], ["B", 0.702, 0.4217, 0.6794], ["B", 0.759, 0.6581, 0.5055], ["B", 0.166, 0.1176, 0.8186], ["O", 0.1915, 0.4961, 0.5542], ["O", 0.4147, 0.6127, 0.7907], ["Ti", 0.8281, 0.9296, 0.9228], ["B", 0.084, 0.0243, 0.7631], ["O", 0.3819, 0.801, 0.9143], ["O", 0.3807, 0.3691, 0.4082], ["O", 0.438, 0.4887, 0.6725], ["B", 0.9795, 0.2456, 0.4832], ["B", 0.9765, 0.703, 0.9119], ["B", 0.0366, 0.3397, 0.6288], ["O", 0.4306, 0.309, 0.6378], ["O", 0.8885, 0.2842, 0.4603], ["B", 0.4058, 0.6025, 0.6702], ["B", 0.2815, 0.037, 0.4992], ["O", 0.8439, 0.3904, 0.4051], ["O", 0.1286, 0.4741, 0.8582], ["O", 0.1443, 0.8724, 0.8744], ["O", 0.3171, 0.7227, 0.836], ["O", 0.7102, 0.0153, 0.8183], ["O", 0.1219, 0.1211, 0.8538], ["O", 0.9481, 0.3121, 0.963], ["B", 0.0984, 0.5485, 0.5356], ["B", 0.8799, 0.9103, 0.4562], ["B", 0.092, 0.4333, 0.4737], ["O", 0.6665, 0.2913, 0.5139], ["Ti", 0.5901, 0.3178, 0.4691], ["O", 0.6372, 0.6493, 0.4175], ["B", 0.4067, 0.7903, 0.6401], ["O", 0.6923, 0.7077, 0.8502], ["B", 0.904, 0.3314, 0.6841], ["B", 0.2261, 0.317, 0.7967], ["B", 0.6405, 0.5797, 0.448], ["O", 0.4679, 0.2351, 0.7708], ["O", 0.712, 0.7573, 0.5216], ["O", 0.5617, 0.1572, 0.971], ["O", 0.1835, 0.5938, 0.9821], ["O", 0.1384, 0.0189, 0.797], ["O", 0.1252, 0.1226, 0.9781], ["O", 0.3254, 0.8313, 0.6655], ["O", 0.7229, 0.032, 0.9557], ["B", 0.0986, 0.8385, 0.7202], ["O", 0.2773, 0.2102, 0.6061], ["O", 0.0697, 0.5203, 0.5006], ["B", 0.3643, 0.8585, 0.949], ["O", 0.8882, 0.3748, 0.8858], ["O", 0.8649, 0.6154, 0.5176], ["B", 0.4087, 0.7541, 0.5214], ["O", 0.2141, 0.8062, 0.7203], ["O", 0.3956, 0.0125, 0.4914], ["O", 0.1323, 0.1208, 0.4094], ["O", 0.2012, 0.0617, 0.4711], ["O", 0.89, 0.0837, 0.7091], ["O", 0.845, 0.699, 0.6746], ["O", 0.866, 0.8723, 0.9767], ["B", 0.492, 0.3916, 0.6579], ["O", 0.4773, 0.6973, 0.4939], ["O", 0.3347, 0.6182, 0.4489], ["O", 0.0216, 0.7814, 0.6971], ["O", 0.7664, 0.4816, 0.9518], ["O", 0.0793, 0.3122, 0.4857], ["B", 0.4943, 0.0519, 0.4732], ["O", 0.0338, 0.6881, 0.9473], ["O", 0.0054, 0.6257, 0.884], ["O", 0.9099, 0.9787, 0.8382], ["O", 0.5108, 0.4387, 0.768], ["O", 0.5279, 0.0236, 0.439], ["O", 0.7356, 0.9142, 0.5652], ["O", 0.4515, 0.8142, 0.9724], ["O", 0.7086, 0.5415, 0.6782], ["O", 0.9456, 0.3745, 0.651], ["O", 0.8833, 0.9432, 0.4936], ["O", 0.1159, 0.0917, 0.5842], ["O", 0.685, 0.1056, 0.5465], ["O", 0.4294, 0.8255, 0.79], ["B", 0.7902, 0.9862, 0.8452], ["O", 0.9641, 0.1411, 0.5005], ["O", 0.2454, 0.0353, 0.5352], ["O", 0.0376, 0.6349, 0.5544], ["B", 0.3616, 0.3134, 0.4417], ["O", 0.606, 0.3635, 0.6659], ["O", 0.4519, 0.8689, 0.6155], ["O", 0.8989, 0.7886, 0.907], ["O", 0.8357, 0.8832, 0.7037], ["O", 0.2959, 0.7419, 0.505], ["O", 0.2828, 0.9374, 0.9557], ["O", 0.3471, 0.8591, 0.4146], ["Ti", 0.5367, 0.7094, 0.9369], ["B", 0.9632, 0.0229, 0.5083], ["O", 0.5958, 0.6235, 0.7579], ["O", 0.7486, 0.9699, 0.8804], ["O", 0.3329, 0.6481, 0.6976], ["O", 0.5353, 0.9754, 0.5661], ["O", 0.2837, 0.4206, 0.6076], ["B", 0.6645, 0.1446, 0.953], ["O", 0.4437, 0.6748, 0.6416], ["O", 0.9446, 0.4462, 0.8267], ["B", 0.9019, 0.7908, 0.6923], ["O", 0.3738, 0.9471, 0.8416], ["B", 0.6507, 0.996, 0.5588], ["O", 0.3178, 0.3794, 0.7822], ["B", 0.9708, 0.1622, 0.7224], ["B", 0.0983, 0.5472, 0.8862], ["B", 0.9061, 0.3758, 0.4364], ["O", 0.7915, 0.355, 0.6943], ["B", 0.6398, 0.1748, 0.5196], ["O", 0.1597, 0.6234, 0.4144], ["B", 0.7797, 0.6227, 0.6951], ["O", 0.959, 0.9666, 0.4346], ["O", 0.0583, 0.9242, 0.7437], ["B", 0.6392, 0.7033, 0.8837], ["O", 0.7713, 0.5186, 0.8564], ["O", 0.9976, 0.4552, 0.4417], ["B", 0.7429, 0.6098, 0.8334], ["O", 0.0735, 0.4177, 0.602], ["O", 0.7897, 0.6309, 0.7331], ["O", 0.2397, 0.2006, 0.8048], ["O", 0.4379, 0.7939, 0.5547], ["O", 0.4498, 0.0339, 0.787]]}, "definitions": "The barrier for holes is the channel's valence edge less the insulator's, and that for electrons is the insulator's conduction edge less the channel's. By our own rule, the glass's valence edge passes over one filled level for every 20 anions, which in oxides usually puts it 0.2 to 0.7 eV under the highest, and with nitrogen can put it further. Its conduction edge passes over up to as many empty levels that are spread over fewer than ten atoms.", "run_times": ["r²SCAN and HSE06 on the channel's crystal in our DFT code (8 atoms): 46 s on 16 vCPUs (Intel Xeon).", "melt, quench and vibrations of the glass with PET-MAD, 6 runs (130 atoms): 2,050 to 2,421 s each on 4 vCPUs (Intel Xeon).", "r²SCAN relaxation of the glass in our DFT code, 6 runs (130 atoms): 234 to 874 s each on 16 vCPUs (AMD EPYC).", "levels of the glass in our DFT code, once with HSE06 and twice with dielectric-dependent PBE0, 6 runs (130 atoms): 256 to 439 s each on 16 vCPUs (AMD EPYC).", "melt and quench of the insulator on the channel with PET-MAD, 10 runs (258 atoms): 998 to 2,113 s each on 16 vCPUs (AMD EPYC, Intel Xeon).", "r²SCAN relaxation of the stack in our DFT code, 10 runs (258 atoms): 257 to 574 s each on 16 vCPUs (AMD EPYC, Intel Xeon)."]}